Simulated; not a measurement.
{"material": "amorphous Zr₀.₉Al₀.₁O₁.₆₇N₀.₁₉ on Si", "family": "amorphous insulators on silicon, germanium and other cubic channels", "design": {"channel": "Si", "host": "Zr", "guest": "Al", "share": 0.1, "nitrogen": 0.1}, "what": "one cell of amorphous Zr₀.₉Al₀.₁O₁.₆₇N₀.₁₉", "formula": "Al4Zr32N6O61", "method": "Quenched from the melt with the learned potential PET-MAD, which also gave the vibrations, and relaxed with its cell in r²SCAN (our DFT code). The gap with vibrations is from one snapshot, so its difference from the gap at rest is noisy. A gap is at Γ. It passes over one filled level for every 20 anions, and up to as many empty ones that are spread over fewer than ten atoms. The optical permittivity is from r²SCAN in VASP.", "check_against_measurements": {"summary": "This method failed its check, against internal photoemission from one group on 12 channels and photoemission from seven groups on silicon. Between channels, a change in the insulator's conduction edge over the channel's valence edge was 0.68 eV off (root mean square), where 0.5 was allowed and predicting no change gives 0.70. A change of insulator was 0.69 eV off for electrons, against 0.64, and 0.87 for holes, against 0.92. Without silica, both were about twice as far off as predicting no change. Against internal photoemission, the conduction edges of insulators other than silica lay 0.5 eV too low on silicon, on average, and 0.5 eV too high on germanium. Barriers for holes were 0.7 eV too high on average, and Al₂O₃'s and HfO₂'s on silicon 0.9 to 2.3 eV too high. Nine of the alloy channels weren't compared, SiGe among them. The channel's gap, which the barrier for electrons subtracts, is unchecked, as are the density, the permittivity and the bonds.", "properties": {}}, "caveats": ["By our own rule, a cell is partly crystallised if its cations' strongest Bragg peak is over half a perfect crystal's. Glassy ones have 0.15 to 0.4 of it, and some lie between.", "The hybrid's gaps of these glasses can miss those of real films by about 2 eV either way. Silica's is 9.9 eV against a measured 8.9 (Afanas'ev and Stesmans, 2000)."], "quench_ps": 13.8, "partly_crystallised": false, "density_g_cm3": 5.028, "optical_permittivity_zz": 4.558, "gap_ev": {"r2scan": 3.611, "hse06": 4.527, "dielectric_dependent_pbe0": 5.027, "dielectric_dependent_pbe0_with_vibrations": 5.121}, "cations": {"Al": {"anions_around": 4.5, "median_bond_angstrom": 1.812}, "Zr": {"anions_around": 6.25, "median_bond_angstrom": 2.126}}, "largest_force_left_ev_angstrom": 0.036, "structure_from_learned_potential": {"lattice_angstrom": [[11.069, 0.0, 0.0], [0.0, 11.069, 0.0], [0.0, 0.0, 11.069]], "sites_fractional": [["O", 0.3156, 0.1798, 0.794], ["Zr", 0.4363, 0.1253, 0.6618], ["Zr", 0.7133, 0.1048, 0.6747], ["O", 0.7971, 0.7688, 0.073], ["Zr", 0.5676, 0.8073, 0.6489], ["O", 0.8007, 0.3085, 0.3051], ["O", 0.8898, 0.6387, 0.4346], ["Zr", 0.8305, 0.384, 0.8342], ["O", 0.0421, 0.0173, 0.758], ["O", 0.1687, 0.3124, 0.6406], ["Zr", 0.2882, 0.8803, 0.1541], ["O", 0.2882, 0.3747, 0.3879], ["O", 0.1631, 0.6259, 0.468], ["O", 0.9312, 0.8633, 0.8799], ["Zr", 0.3197, 0.3758, 0.7584], ["Zr", 0.3246, 0.5954, 0.1005], ["O", 0.7418, 0.5454, 0.8225], ["N", 0.2783, 0.2838, 0.1032], ["Zr", 0.169, 0.0006, 0.4601], ["O", 0.4173, 0.7599, 0.0913], ["O", 0.9249, 0.3838, 0.9817], ["Zr", 0.1363, 0.5863, 0.8926], ["O", 0.5663, 0.8744, 0.4781], ["O", 0.3149, 0.6111, 0.9209], ["O", 0.4413, 0.6787, 0.5323], ["O", 0.2594, 0.0536, 0.1482], ["O", 0.2515, 0.5295, 0.6658], ["O", 0.4612, 0.1573, 0.0093], ["O", 0.4053, 0.8764, 0.299], ["O", 0.7196, 0.4281, 0.5981], ["Zr", 0.2807, 0.7085, 0.6428], ["Zr", 0.5679, 0.4727, 0.2465], ["Zr", 0.6334, 0.1532, 0.9493], ["N", 0.0114, 0.3615, 0.463], ["O", 0.9931, 0.2952, 0.1772], ["O", 0.9773, 0.882, 0.4893], ["O", 0.4914, 0.497, 0.7322], ["Zr", 0.787, 0.6607, 0.261], ["O", 0.1467, 0.1474, 0.3323], ["Zr", 0.7832, 0.7136, 0.887], ["O", 0.7606, 0.0533, 0.8571], ["O", 0.5439, 0.383, 0.4126], ["O", 0.5889, 0.2014, 0.7713], ["O", 0.9648, 0.7259, 0.2341], ["O", 0.0259, 0.1071, 0.52], ["Zr", 0.9978, 0.2671, 0.6248], ["Al", 0.8871, 0.0191, 0.496], ["O", 0.6225, 0.0477, 0.2786], ["Zr", 0.2845, 0.1119, 0.9647], ["Zr", 0.6933, 0.1844, 0.3781], ["Zr", 0.0065, 0.8514, 0.6972], ["O", 0.4681, 0.4794, 0.082], ["Zr", 0.4742, 0.0198, 0.4014], ["Zr", 0.1105, 0.3366, 0.0406], ["N", 0.6835, 0.3425, 0.951], ["Zr", 0.9864, 0.7956, 0.0613], ["O", 0.9451, 0.4478, 0.6948], ["O", 0.8159, 0.9583, 0.6268], ["Zr", 0.5658, 0.4907, 0.9029], ["Zr", 0.9749, 0.2276, 0.3433], ["O", 0.6394, 0.5971, 0.3787], ["N", 0.3324, 0.0401, 0.5277], ["O", 0.9691, 0.6466, 0.9508], ["O", 0.1729, 0.8422, 0.5762], ["Zr", 0.5651, 0.5035, 0.5649], ["Zr", 0.4981, 0.8242, 0.9353], ["O", 0.1369, 0.7284, 0.7692], ["O", 0.5525, 0.9874, 0.7002], ["Al", 0.2676, 0.1876, 0.238], ["O", 0.8511, 0.0627, 0.3426], ["Zr", 0.1738, 0.4421, 0.5012], ["Zr", 0.7948, 0.3386, 0.1184], ["O", 0.4009, 0.1781, 0.3241], ["Al", 0.4417, 0.311, 0.0658], ["Zr", 0.8372, 0.572, 0.5985], ["Zr", 0.0514, 0.7456, 0.3953], ["O", 0.8148, 0.1796, 0.531], ["O", 0.5747, 0.3031, 0.1764], ["O", 0.1595, 0.407, 0.8668], ["O", 0.8856, 0.7094, 0.7093], ["Zr", 0.7372, 0.959, 0.1533], ["O", 0.4204, 0.6013, 0.2716], ["O", 0.096, 0.1599, 0.9619], ["Zr", 0.9398, 0.0536, 0.9033], ["O", 0.423, 0.3645, 0.9068], ["N", 0.5714, 0.1421, 0.5143], ["O", 0.6086, 0.9501, 0.026], ["O", 0.5911, 0.6634, 0.958], ["Al", 0.4157, 0.2913, 0.4383], ["O", 0.9256, 0.9711, 0.082], ["O", 0.1696, 0.7621, 0.0822], ["O", 0.1634, 0.8756, 0.3176], ["O", 0.6575, 0.8175, 0.8118], ["O", 0.6717, 0.8042, 0.2641], ["O", 0.3395, 0.9371, 0.9629], ["O", 0.4158, 0.7831, 0.7529], ["Zr", 0.5149, 0.7376, 0.3591], ["O", 0.4084, 0.3112, 0.5998], ["O", 0.8783, 0.2179, 0.7653], ["O", 0.7625, 0.1461, 0.0877], ["O", 0.6686, 0.6559, 0.6081], ["O", 0.1578, 0.5194, 0.078], ["N", 0.7351, 0.5133, 0.1684]]}, "structure_after_r2scan": {"lattice_angstrom": [[10.798, 0.002, -0.038], [0.002, 11.455, 0.124], [-0.038, 0.124, 10.915]], "sites_fractional": [["O", 0.3186, 0.1786, 0.7998], ["Zr", 0.4349, 0.1256, 0.6647], ["Zr", 0.7184, 0.1234, 0.6502], ["O", 0.7959, 0.7696, 0.0848], ["Zr", 0.6293, 0.8443, 0.6592], ["O", 0.7904, 0.3057, 0.2965], ["O", 0.8646, 0.6631, 0.4437], ["Zr", 0.8194, 0.3869, 0.8078], ["O", 0.0339, 0.0401, 0.7357], ["O", 0.1762, 0.3056, 0.6471], ["Zr", 0.2962, 0.8798, 0.1508], ["O", 0.2728, 0.39, 0.4034], ["O", 0.1186, 0.6146, 0.4722], ["O", 0.0214, 0.8817, 0.8992], ["Zr", 0.3224, 0.3748, 0.7587], ["Zr", 0.3126, 0.6077, 0.0739], ["O", 0.7397, 0.5496, 0.8219], ["N", 0.2814, 0.2779, 0.108], ["Zr", 0.166, 0.9874, 0.4564], ["O", 0.4179, 0.766, 0.0762], ["O", 0.9294, 0.3835, 0.9583], ["Zr", 0.1021, 0.5562, 0.8591], ["O", 0.5422, 0.8656, 0.4934], ["O", 0.3103, 0.6069, 0.8924], ["O", 0.4212, 0.6467, 0.5274], ["O", 0.2788, 0.0508, 0.1604], ["O", 0.2366, 0.5231, 0.6754], ["O", 0.4742, 0.1663, 0.0115], ["O", 0.4026, 0.877, 0.3025], ["O", 0.735, 0.4521, 0.6121], ["Zr", 0.3093, 0.6982, 0.6795], ["Zr", 0.5577, 0.4837, 0.2432], ["Zr", 0.6479, 0.1465, 0.9425], ["N", 0.0021, 0.3314, 0.4849], ["O", 0.9881, 0.3052, 0.1801], ["O", 0.9924, 0.8753, 0.5183], ["O", 0.4867, 0.5013, 0.7292], ["Zr", 0.7773, 0.664, 0.2603], ["O", 0.1457, 0.1439, 0.3347], ["Zr", 0.774, 0.6994, 0.9088], ["O", 0.7908, 0.0719, 0.8427], ["O", 0.5409, 0.3845, 0.4145], ["O", 0.6047, 0.21, 0.7594], ["O", 0.967, 0.6967, 0.2322], ["O", 0.0085, 0.0855, 0.4982], ["Zr", 0.0326, 0.2055, 0.6349], ["Al", 0.8699, 0.9859, 0.471], ["O", 0.6184, 0.0541, 0.2767], ["Zr", 0.2948, 0.1177, 0.9738], ["Zr", 0.6429, 0.2136, 0.3479], ["Zr", 0.0415, 0.8519, 0.7106], ["O", 0.4585, 0.4814, 0.0781], ["Zr", 0.4752, 0.0133, 0.41], ["Zr", 0.1117, 0.3376, 0.0456], ["N", 0.6844, 0.3489, 0.9408], ["Zr", 0.9944, 0.7884, 0.0664], ["O", 0.9654, 0.5048, 0.7271], ["O", 0.771, 0.9542, 0.5989], ["Zr", 0.5612, 0.496, 0.9031], ["Zr", 0.9604, 0.2253, 0.3545], ["O", 0.6264, 0.596, 0.382], ["N", 0.3286, 0.0461, 0.5273], ["O", 0.9613, 0.6544, 0.9522], ["O", 0.2075, 0.8397, 0.6015], ["Zr", 0.5672, 0.5144, 0.5635], ["Zr", 0.5081, 0.8415, 0.931], ["O", 0.1391, 0.712, 0.7735], ["O", 0.5554, 0.9985, 0.7278], ["Al", 0.2723, 0.1814, 0.2437], ["O", 0.8511, 0.9334, 0.3235], ["Zr", 0.1484, 0.4432, 0.5169], ["Zr", 0.7988, 0.3465, 0.1065], ["O", 0.4094, 0.1926, 0.3354], ["Al", 0.4446, 0.3137, 0.0655], ["Zr", 0.839, 0.6047, 0.6187], ["Zr", 0.035, 0.7441, 0.3945], ["O", 0.8019, 0.1384, 0.4513], ["O", 0.5714, 0.3122, 0.1825], ["O", 0.1657, 0.387, 0.8677], ["O", 0.8828, 0.7455, 0.7222], ["Zr", 0.7382, 0.9439, 0.1743], ["O", 0.4111, 0.6114, 0.2575], ["O", 0.0983, 0.1576, 0.9691], ["Zr", 0.957, 0.0472, 0.9222], ["O", 0.43, 0.3628, 0.9063], ["N", 0.5717, 0.1385, 0.5174], ["O", 0.6141, 0.9652, 0.0219], ["O", 0.589, 0.6668, 0.9544], ["Al", 0.3996, 0.3056, 0.4452], ["O", 0.9184, 0.9589, 0.0846], ["O", 0.1779, 0.7528, 0.0989], ["O", 0.1554, 0.8705, 0.319], ["O", 0.6861, 0.835, 0.8379], ["O", 0.6474, 0.7954, 0.262], ["O", 0.3419, 0.9472, 0.9615], ["O", 0.4522, 0.7869, 0.7544], ["Zr", 0.4942, 0.7304, 0.3702], ["O", 0.4126, 0.306, 0.6056], ["O", 0.8664, 0.2447, 0.7028], ["O", 0.774, 0.162, 0.08], ["O", 0.6606, 0.6705, 0.6145], ["O", 0.1504, 0.5162, 0.0565], ["N", 0.7284, 0.5191, 0.1652]]}, "run_times": ["r²SCAN and HSE06 on the channel's crystal in our DFT code (8 atoms): 26 s on 16 vCPUs (Intel Xeon).", "melt, quench and vibrations of the glass with PET-MAD, 6 runs (103 atoms): 1,138 to 2,050 s each on 4 vCPUs (AMD EPYC, Intel Xeon).", "r²SCAN relaxation of the glass in our DFT code, 6 runs (103 atoms): 181 to 484 s each on 16 vCPUs (AMD EPYC, Intel Xeon).", "levels of the glass in our DFT code, once with HSE06 and twice with dielectric-dependent PBE0, 6 runs (103 atoms): 314 to 489 s each on 16 vCPUs (Intel Xeon).", "melt and quench of the insulator on the channel with PET-MAD, 10 runs (217 atoms): 879 to 1,432 s each on 16 vCPUs (AMD EPYC).", "r²SCAN relaxation of the stack in our DFT code, 10 runs (217 atoms): 116 to 208 s each on 16 vCPUs (AMD EPYC, Intel Xeon)."]}